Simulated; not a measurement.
{"formula": "BaYMnS4", "space_group": "P-1", "property": "electric field gradients and quadrupole couplings", "method": {"name": "r²SCAN", "program": "dft", "known_error": "In our tests on 74 crystals, none a known magnet or with a U, 83 quadrupole couplings lay typically 10% from the measured ones, but small ones can be far off, and in four salts with nearly degenerate d orbitals Fe's Mössbauer splittings were mostly 1.6 to 3 times too large."}, "notes": ["The gradients are for atoms at rest. Vzz is the tensor's principal value of largest size. A coupling is the size of eQVzz/h, for the isotope's tabulated quadrupole moment Q (Stone, IAEA, INDC(NDS)-0833, 2021). A site's number counts its element's sites in the structure's order.", "The gradients are those of the magnetic state, whose order, uneven filling of the orbitals or slight distortion can give a site a gradient or an asymmetry that the structure's symmetry forbids. Where it makes a site's atoms differ, the largest is given. An NQR line leaves out the hyperfine field of that order, which would split it.", "The remaining notes are on the crystal's structure and ground state.", "r²SCAN can choose the wrong magnetic order, or give one to a crystal that really has none."], "caution": "Some of these results are doubtful; see the notes after them.", "structure": {"cell": {"a": 6.307, "b": 6.685, "c": 8.542, "alpha": 72.45, "beta": 89.95, "gamma": 85.06}, "sites": [["Ba", "2i", 0.2461, 0.259, 0.4395], ["Y", "2i", 0.2097, 0.2442, 0.9418], ["Mn", "2i", 0.2666, 0.7652, 0.8256], ["S", "2i", 0.0067, 0.9865, 0.2251], ["S", "2i", 0.2287, 0.5553, 0.0883], ["S", "2i", 0.2518, 0.5654, 0.6497], ["S", "2i", 0.4972, 0.9944, 0.2094]], "relaxed_in": "r²SCAN", "starting_structure": "a calculated one from the Alexandria database"}, "values": {"sites": {"Ba": {"Vzz_1e21_V_per_m2": -6.98, "asymmetry": 0.42, "isotope": "137Ba", "quadrupole_coupling_size_MHz": 39.8, "highest_NQR_line_MHz": 20.5}, "Y": {"Vzz_1e21_V_per_m2": 5.49, "asymmetry": 0.54}, "Mn": {"Vzz_1e21_V_per_m2": 8.31, "asymmetry": 0.48, "Vzz_axis": "at 28° to its shortest bond (to S)", "isotope": "55Mn", "quadrupole_coupling_size_MHz": 66.3, "highest_NQR_line_MHz": 19.1}, "S1": {"Vzz_1e21_V_per_m2": 8.72, "asymmetry": 0.04, "isotope": "33S", "quadrupole_coupling_size_MHz": 14.6, "highest_NQR_line_MHz": 7.32}, "S2": {"Vzz_1e21_V_per_m2": 2.25, "asymmetry": 0.87, "isotope": "33S", "quadrupole_coupling_size_MHz": 3.77, "highest_NQR_line_MHz": 2.11}, "S3": {"Vzz_1e21_V_per_m2": -0.99, "asymmetry": 0.76, "isotope": "33S", "quadrupole_coupling_size_MHz": 1.66, "highest_NQR_line_MHz": 0.904}, "S4": {"Vzz_1e21_V_per_m2": 7.25, "asymmetry": 0.11, "isotope": "33S", "quadrupole_coupling_size_MHz": 12.2, "highest_NQR_line_MHz": 6.09}}}, "ground_state": {"method": "r²SCAN", "program": "dft", "energy_above_hull_meV_per_atom": 98, "magnetic_order": "antiferromagnetic"}, "notes_on_the_results": {"notes": ["By Löwdin's projections, Mn's d orbitals hold 5.44 electrons, and dxy + dx²−y² − (dxz + dyz)/2 − dz² is +0.14, with z along the axis of Vzz. These counts move charge from anions to cations, so they compare only between sites with like neighbours, and to about 0.03 electron. A positive imbalance makes Vzz more positive, but uneven p orbitals, which aren't counted, often outweigh it.", "Where the asymmetry is near 1, Vzz's sign and axis say little.", "The remaining notes are on the crystal's structure and ground state.", "The crystal's relaxation began in space group P2_1/m with 14 atoms in the primitive cell, and didn't keep that symmetry.", "Without a U, the gap in r²SCAN of a compound with moments on an open d shell can be several times too narrow."]}, "run_times": {"this_property": ["r²SCAN single point with electric field gradients (28 atoms, 72 k-points, spin-polarised): 39 s on 16 vCPUs (AMD EPYC).", "r²SCAN single point (28 atoms, 72 k-points, spin-polarised): 50 s on 16 vCPUs (AMD EPYC).", "Together these used 24 vCPU-minutes."]}}